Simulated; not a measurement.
{"material": "amorphous Mg₀.₈B₀.₂O₀.₈N₀.₂ on Ge", "family": "amorphous insulators on silicon, germanium and other cubic channels", "design": {"channel": "Ge", "host": "Mg", "guest": "B", "share": 0.2, "nitrogen": 0.2}, "what": "one periodic stack of amorphous Mg₀.₈B₀.₂O₀.₈N₀.₂ and Ge(001), with two interfaces", "formula": "Mg68B17Ge88N21O78", "method": "A stack is periodic, with two abrupt interfaces on Ge(001), and has no native oxide, interlayer, hydrogen or fixed charge. The insulator has just enough extra anions to take the electrons of the faces' cut bonds. The insulator was melted and quenched between the faces by the learned potential PET-MAD, with every mass set to 25 u, under restraints that keep the channel whole, its back bonds free of anions, the anions apart and the film unpolarised. Then r²SCAN relaxed it for up to about eight steps at one k-point, with the channel's inner planes held, and lined up the two sides by the potentials at their atoms. The insulator's edges are medians over 6 cells of the glass alone, which PET-MAD quenched and r²SCAN relaxed. They are from PBE0 with 1/ε∞ of exact exchange, in one snapshot of PET-MAD's zero-point and 300 K vibrations. The channel's edges are HSE06's at r²SCAN's lattice, with the valence edge raised as spin–orbit coupling raises r²SCAN's. The code is our DFT code, but for the channel's lattice and spin–orbit shift and the glass's ε∞, which are VASP's.", "check_against_measurements": {"summary": "This method failed its check, against internal photoemission from one group on 12 channels and photoemission from seven groups on silicon. Between channels, a change in the insulator's conduction edge over the channel's valence edge was 0.68 eV off (root mean square), where 0.5 was allowed and predicting no change gives 0.70. A change of insulator was 0.69 eV off for electrons, against 0.64, and 0.87 for holes, against 0.92. Without silica, both were about twice as far off as predicting no change. Against internal photoemission, the conduction edges of insulators other than silica lay 0.5 eV too low on silicon, on average, and 0.5 eV too high on germanium. Barriers for holes were 0.7 eV too high on average, and Al₂O₃'s and HfO₂'s on silicon 0.9 to 2.3 eV too high. Nine of the alloy channels weren't compared, SiGe among them. The channel's gap, which the barrier for electrons subtracts, is unchecked, as are the density, the permittivity and the bonds.", "properties": {}}, "caveats": ["The potential feels no long-range field, and it sets where the ions near the interface end up, and so the interface's dipole. Melting eight pairs again in r²SCAN moved their mean barriers by up to 0.7 eV, and the standard errors leave that out.", "A stack has a gap if r²SCAN gives it over 0.3 eV at its one k-point. The others are averaged in, and the mean is unsound if they are the majority.", "By our own rule, a cell is partly crystallised if its cations' strongest Bragg peak is over half a perfect crystal's. Glassy ones have 0.15 to 0.4 of it, and some lie between.", "The hybrid's gaps of these glasses can miss those of real films by about 2 eV either way. Silica's is 9.9 eV against a measured 8.9 (Afanas'ev and Stesmans, 2000)."], "this_stack": {"electron_barrier_ev": null, "hole_barrier_ev": null, "r2scan_gap_at_one_k_point_ev": 0.136}, "mean_of_all_stacks": {"electron_barrier_ev": null, "hole_barrier_ev": null, "percent_with_a_gap": 40.0}, "partly_crystallised": false, "strongest_bragg_peak_of_the_cations": 0.189, "mean_atom_of_the_channel_faces": {"bonds_to_insulator_anions": 1.875, "bonds_to_insulator_cations": 0.25, "bonds_along_the_face": 0.125, "share_with_under_four_bonds": 0.0}, "largest_force_left_ev_angstrom": 0.212, "quench_ps": 14.4, "structure_from_learned_potential": {"lattice_angstrom": [[11.361, 0.0, 0.0], [0.0, 11.361, 0.0], [0.0, 0.0, 32.871]], "sites_fractional": [["Ge", 0.0178, 0.0346, 0.4262], ["Ge", 0.2443, 0.2503, 0.4194], ["Ge", 0.0215, 0.4921, 0.4328], ["Ge", 0.3133, 0.7988, 0.4396], ["Ge", 0.5227, 0.0067, 0.425], ["Ge", 0.6951, 0.2223, 0.4363], ["Ge", 0.5381, 0.5552, 0.4305], ["Ge", 0.7037, 0.7119, 0.4256], ["Ge", 0.1243, 0.382, 0.3802], ["Ge", 0.3823, 0.1222, 0.385], ["Ge", 0.1395, 0.8762, 0.3948], ["Ge", 0.3793, 0.6404, 0.3902], ["Ge", 0.6156, 0.3807, 0.3919], ["Ge", 0.8625, 0.1411, 0.389], ["Ge", 0.632, 0.8716, 0.3825], ["Ge", 0.8785, 0.6193, 0.3938], ["Ge", 0.9957, 0.2508, 0.3439], ["Ge", 0.2505, 0.9981, 0.3457], ["Ge", 0.0032, 0.7508, 0.3503], ["Ge", 0.2574, 0.5102, 0.3454], ["Ge", 0.5009, 0.2553, 0.3451], ["Ge", 0.7569, 0.0041, 0.3448], ["Ge", 0.4999, 0.7521, 0.343], ["Ge", 0.7539, 0.4972, 0.3479], ["Ge", 0.125, 0.125, 0.3024], ["Ge", 0.375, 0.375, 0.3024], ["Ge", 0.125, 0.625, 0.3024], ["Ge", 0.375, 0.875, 0.3024], ["Ge", 0.625, 0.125, 0.3024], ["Ge", 0.875, 0.375, 0.3024], ["Ge", 0.625, 0.625, 0.3024], ["Ge", 0.875, 0.875, 0.3024], ["Ge", 0.0, 0.0, 0.2592], ["Ge", 0.25, 0.25, 0.2592], ["Ge", 0.0, 0.5, 0.2592], ["Ge", 0.25, 0.75, 0.2592], ["Ge", 0.5, 0.0, 0.2592], ["Ge", 0.75, 0.25, 0.2592], ["Ge", 0.5, 0.5, 0.2592], ["Ge", 0.75, 0.75, 0.2592], ["Ge", 0.125, 0.375, 0.216], ["Ge", 0.375, 0.125, 0.216], ["Ge", 0.125, 0.875, 0.216], ["Ge", 0.375, 0.625, 0.216], ["Ge", 0.625, 0.375, 0.216], ["Ge", 0.875, 0.125, 0.216], ["Ge", 0.625, 0.875, 0.216], ["Ge", 0.875, 0.625, 0.216], ["Ge", 0.0, 0.25, 0.1728], ["Ge", 0.25, 0.0, 0.1728], ["Ge", 0.0, 0.75, 0.1728], ["Ge", 0.25, 0.5, 0.1728], ["Ge", 0.5, 0.25, 0.1728], ["Ge", 0.75, 0.0, 0.1728], ["Ge", 0.5, 0.75, 0.1728], ["Ge", 0.75, 0.5, 0.1728], ["Ge", 0.125, 0.125, 0.1296], ["Ge", 0.375, 0.375, 0.1296], ["Ge", 0.125, 0.625, 0.1296], ["Ge", 0.375, 0.875, 0.1296], ["Ge", 0.625, 0.125, 0.1296], ["Ge", 0.875, 0.375, 0.1296], ["Ge", 0.625, 0.625, 0.1296], ["Ge", 0.875, 0.875, 0.1296], ["Ge", 0.0021, 0.0007, 0.0856], ["Ge", 0.2511, 0.2462, 0.0857], ["Ge", 0.007, 0.4981, 0.0843], ["Ge", 0.251, 0.7471, 0.084], ["Ge", 0.4995, 0.0053, 0.0842], ["Ge", 0.7518, 0.2453, 0.0852], ["Ge", 0.5112, 0.4924, 0.0835], ["Ge", 0.7476, 0.7521, 0.0843], ["Ge", 0.1419, 0.3749, 0.0406], ["Ge", 0.3705, 0.1256, 0.0389], ["Ge", 0.1197, 0.8726, 0.0404], ["Ge", 0.39, 0.626, 0.0423], ["Ge", 0.6309, 0.3574, 0.0358], ["Ge", 0.8837, 0.1289, 0.0421], ["Ge", 0.6286, 0.8874, 0.0397], ["Ge", 0.8792, 0.6274, 0.0422], ["Ge", 0.9998, 0.2693, 0.9964], ["Ge", 0.2665, 0.9719, 0.997], ["Ge", 0.9712, 0.7732, 0.9945], ["Ge", 0.2909, 0.4832, 0.9977], ["Ge", 0.4698, 0.2595, 0.9878], ["Ge", 0.7754, 0.9901, 0.9952], ["Ge", 0.4843, 0.7815, 0.9972], ["Ge", 0.7854, 0.4805, 0.9981], ["Mg", 0.653, 0.6237, 0.6817], ["Mg", 0.5292, 0.4418, 0.6349], ["O", 0.2921, 0.752, 0.4896], ["Mg", 0.3465, 0.1735, 0.6013], ["N", 0.9038, 0.3991, 0.9708], ["O", 0.0012, 0.9484, 0.6101], ["O", 0.2325, 0.1239, 0.7507], ["O", 0.1159, 0.1585, 0.4377], ["Mg", 0.3357, 0.2406, 0.8648], ["Mg", 0.7324, 0.7368, 0.9342], ["Mg", 0.4042, 0.668, 0.5338], ["O", 0.818, 0.1219, 0.6336], ["O", 0.0451, 0.2912, 0.7512], ["N", 0.0498, 0.7829, 0.8432], ["N", 0.6112, 0.1915, 0.6905], ["Mg", 0.1907, 0.2561, 0.7185], ["O", 0.34, 0.9049, 0.7904], ["N", 0.2172, 0.549, 0.9551], ["O", 0.9318, 0.3798, 0.5708], ["Mg", 0.5387, 0.5478, 0.9528], ["Mg", 0.8056, 0.5371, 0.7566], ["N", 0.4718, 0.1403, 0.793], ["B", 0.0496, 0.3275, 0.7909], ["B", 0.2854, 0.9143, 0.6819], ["O", 0.8373, 0.9539, 0.5292], ["O", 0.9856, 0.7902, 0.6875], ["O", 0.5566, 0.7284, 0.9487], ["O", 0.1625, 0.7328, 0.7437], ["Mg", 0.8967, 0.2384, 0.7252], ["O", 0.6694, 0.3489, 0.6241], ["O", 0.3967, 0.3261, 0.631], ["B", 0.2136, 0.2616, 0.5337], ["O", 0.6905, 0.1063, 0.5668], ["O", 0.3845, 0.9664, 0.6978], ["O", 0.3079, 0.3396, 0.4552], ["B", 0.9489, 0.9378, 0.5096], ["O", 0.2338, 0.5104, 0.8583], ["O", 0.2541, 0.6644, 0.8013], ["O", 0.7998, 0.2977, 0.8899], ["Mg", 0.088, 0.4883, 0.5566], ["Mg", 0.6943, 0.717, 0.5997], ["O", 0.1796, 0.1548, 0.5188], ["Mg", 0.3786, 0.037, 0.7519], ["Mg", 0.5032, 0.549, 0.7474], ["O", 0.3929, 0.7564, 0.5882], ["Mg", 0.1405, 0.0561, 0.6285], ["O", 0.4479, 0.5423, 0.8994], ["B", 0.3016, 0.3082, 0.659], ["O", 0.8411, 0.7223, 0.5629], ["Mg", 0.6548, 0.6107, 0.5103], ["Mg", 0.9387, 0.9413, 0.6676], ["Mg", 0.4727, 0.7931, 0.8978], ["Mg", 0.4798, 0.3116, 0.7094], ["O", 0.6351, 0.4791, 0.8747], ["Mg", 0.424, 0.0042, 0.833], ["Mg", 0.6608, 0.3623, 0.7785], ["O", 0.5697, 0.4702, 0.694], ["Mg", 0.6469, 0.0952, 0.7936], ["B", 0.4282, 0.2563, 0.7899], ["N", 0.7713, 0.741, 0.8705], ["O", 0.3064, 0.2874, 0.5578], ["O", 0.2608, 0.5572, 0.5384], ["O", 0.0663, 0.9866, 0.7885], ["O", 0.5531, 0.9559, 0.5459], ["N", 0.3636, 0.8597, 0.972], ["O", 0.7052, 0.2448, 0.8168], ["Mg", 0.1285, 0.7033, 0.504], ["O", 0.7882, 0.3723, 0.7387], ["B", 0.1268, 0.5508, 0.6389], ["N", 0.4146, 0.4028, 0.9694], ["O", 0.5939, 0.7126, 0.55], ["Mg", 0.0427, 0.5255, 0.9477], ["O", 0.04, 0.7136, 0.948], ["Mg", 0.8378, 0.9969, 0.5906], ["O", 0.9782, 0.524, 0.8899], ["O", 0.5296, 0.9587, 0.886], ["O", 0.8208, 0.0296, 0.8275], ["O", 0.1532, 0.4587, 0.6105], ["Mg", 0.1851, 0.1136, 0.8092], ["Mg", 0.7704, 0.1191, 0.5121], ["O", 0.3202, 0.2935, 0.807], ["N", 0.7608, 0.8702, 0.6305], ["Mg", 0.6825, 0.8366, 0.7468], ["O", 0.4908, 0.7135, 0.8418], ["Mg", 0.329, 0.6514, 0.8565], ["O", 0.7392, 0.2756, 0.4838], ["O", 0.7964, 0.6541, 0.7121], ["O", 0.4236, 0.9074, 0.4506], ["B", 0.4552, 0.678, 0.6112], ["N", 0.6309, 0.0852, 0.4543], ["Mg", 0.9395, 0.7306, 0.7397], ["B", 0.9626, 0.2594, 0.5652], ["N", 0.3083, 0.377, 0.6964], ["Mg", 0.9372, 0.0131, 0.9364], ["Mg", 0.8804, 0.0058, 0.7646], ["Mg", 0.4672, 0.8126, 0.688], ["O", 0.0352, 0.0136, 0.8889], ["O", 0.3009, 0.8018, 0.6681], ["O", 0.0012, 0.6202, 0.535], ["Mg", 0.0764, 0.3155, 0.6336], ["Mg", 0.3701, 0.0272, 0.9192], ["Mg", 0.9755, 0.9519, 0.8393], ["Mg", 0.6795, 0.8489, 0.5245], ["N", 0.2163, 0.2182, 0.6523], ["O", 0.4772, 0.3452, 0.8748], ["O", 0.5077, 0.5585, 0.4836], ["O", 0.9553, 0.0666, 0.7114], ["B", 0.5163, 0.4571, 0.8824], ["O", 0.6493, 0.5388, 0.7861], ["O", 0.5394, 0.728, 0.7346], ["Mg", 0.4108, 0.9258, 0.584], ["O", 0.0307, 0.2002, 0.5916], ["Mg", 0.7085, 0.3534, 0.6865], ["Mg", 0.2979, 0.4449, 0.9131], ["N", 0.1789, 0.5552, 0.6775], ["N", 0.0478, 0.8711, 0.5217], ["Mg", 0.9991, 0.7925, 0.5791], ["N", 0.2802, 0.0673, 0.8648], ["Mg", 0.8155, 0.4668, 0.9052], ["Mg", 0.0483, 0.235, 0.4879], ["B", 0.2418, 0.6514, 0.7591], ["B", 0.7058, 0.9163, 0.6624], ["B", 0.6661, 0.0933, 0.7096], ["O", 0.9483, 0.0188, 0.475], ["Mg", 0.8396, 0.2351, 0.9416], ["O", 0.044, 0.635, 0.625], ["N", 0.9058, 0.3159, 0.6614], ["B", 0.8806, 0.6285, 0.5406], ["O", 0.2196, 0.0233, 0.9483], ["Mg", 0.2713, 0.4584, 0.7996], ["N", 0.3049, 0.5536, 0.7419], ["O", 0.9191, 0.2134, 0.5293], ["Mg", 0.8559, 0.1996, 0.8422], ["O", 0.5366, 0.7123, 0.6416], ["O", 0.5046, 0.0867, 0.5989], ["Mg", 0.813, 0.4334, 0.6127], ["Mg", 0.4737, 0.7965, 0.7897], ["Mg", 0.8526, 0.3812, 0.51], ["N", 0.0057, 0.1768, 0.9527], ["O", 0.205, 0.302, 0.8976], ["Mg", 0.6456, 0.3049, 0.8657], ["B", 0.2634, 0.4967, 0.7035], ["Mg", 0.0953, 0.3975, 0.8652], ["O", 0.4883, 0.3483, 0.768], ["Mg", 0.1778, 0.9117, 0.8822], ["O", 0.6027, 0.9162, 0.7967], ["Mg", 0.1096, 0.0232, 0.7312], ["Mg", 0.6416, 0.6252, 0.8401], ["O", 0.9351, 0.6148, 0.7849], ["Mg", 0.1751, 0.8355, 0.7962], ["Mg", 0.1403, 0.1456, 0.9133], ["N", 0.6581, 0.9626, 0.6961], ["O", 0.1745, 0.9638, 0.6798], ["Mg", 0.1482, 0.7326, 0.6829], ["O", 0.7145, 0.749, 0.477], ["O", 0.0175, 0.2539, 0.8234], ["O", 0.1301, 0.5736, 0.4594], ["N", 0.7609, 0.0743, 0.9475], ["Mg", 0.8773, 0.7425, 0.818], ["Mg", 0.0788, 0.6064, 0.8211], ["O", 0.2956, 0.7833, 0.8937], ["O", 0.2659, 0.0175, 0.5876], ["O", 0.4771, 0.1585, 0.9436], ["Mg", 0.2335, 0.7246, 0.9462], ["O", 0.8057, 0.5428, 0.525], ["O", 0.0964, 0.4342, 0.8022], ["B", 0.5835, 0.0505, 0.5687], ["Mg", 0.2479, 0.4654, 0.4886], ["Mg", 0.3165, 0.4493, 0.5845], ["Mg", 0.8908, 0.6715, 0.6595], ["Mg", 0.696, 0.9011, 0.8479], ["B", 0.8686, 0.2148, 0.6466], ["O", 0.841, 0.8414, 0.7702], ["O", 0.9622, 0.3804, 0.4635], ["N", 0.8577, 0.862, 0.9683], ["O", 0.1398, 0.3549, 0.5207], ["O", 0.7598, 0.5859, 0.6326], ["Mg", 0.1573, 0.0024, 0.5425], ["O", 0.4455, 0.5581, 0.6024], ["Mg", 0.6341, 0.1798, 0.6278], ["O", 0.7227, 0.5536, 0.9516], ["Mg", 0.6053, 0.0612, 0.9261], ["Mg", 0.9655, 0.7084, 0.8919], ["O", 0.7422, 0.1052, 0.7434]]}, "structure_after_r2scan": {"lattice_angstrom": [[11.361, 0.0, 0.0], [0.0, 11.361, 0.0], [0.0, 0.0, 32.871]], "sites_fractional": [["Ge", 0.018, 0.0322, 0.4291], ["Ge", 0.2403, 0.2463, 0.4245], ["Ge", 0.0157, 0.4889, 0.4353], ["Ge", 0.3107, 0.7968, 0.4419], ["Ge", 0.519, 0.0024, 0.4275], ["Ge", 0.6911, 0.2174, 0.4383], ["Ge", 0.531, 0.5477, 0.4303], ["Ge", 0.6962, 0.7063, 0.4264], ["Ge", 0.1233, 0.3792, 0.3827], ["Ge", 0.3785, 0.122, 0.3872], ["Ge", 0.1385, 0.876, 0.3962], ["Ge", 0.3754, 0.6389, 0.3906], ["Ge", 0.6149, 0.3761, 0.3923], ["Ge", 0.8629, 0.137, 0.3911], ["Ge", 0.6307, 0.8701, 0.3832], ["Ge", 0.876, 0.6183, 0.3943], ["Ge", 0.9942, 0.2493, 0.3452], ["Ge", 0.2496, 0.9976, 0.3466], ["Ge", 0.0025, 0.7491, 0.3508], ["Ge", 0.2543, 0.5075, 0.3461], ["Ge", 0.4992, 0.2522, 0.3462], ["Ge", 0.7559, 0.0036, 0.3457], ["Ge", 0.498, 0.7511, 0.3437], ["Ge", 0.7518, 0.4953, 0.3482], ["Ge", 0.125, 0.125, 0.3024], ["Ge", 0.375, 0.375, 0.3024], ["Ge", 0.125, 0.625, 0.3024], ["Ge", 0.375, 0.875, 0.3024], ["Ge", 0.625, 0.125, 0.3024], ["Ge", 0.875, 0.375, 0.3024], ["Ge", 0.625, 0.625, 0.3024], ["Ge", 0.875, 0.875, 0.3024], ["Ge", 0.0, 0.0, 0.2592], ["Ge", 0.25, 0.25, 0.2592], ["Ge", 0.0, 0.5, 0.2592], ["Ge", 0.25, 0.75, 0.2592], ["Ge", 0.5, 0.0, 0.2592], ["Ge", 0.75, 0.25, 0.2592], ["Ge", 0.5, 0.5, 0.2592], ["Ge", 0.75, 0.75, 0.2592], ["Ge", 0.125, 0.375, 0.216], ["Ge", 0.375, 0.125, 0.216], ["Ge", 0.125, 0.875, 0.216], ["Ge", 0.375, 0.625, 0.216], ["Ge", 0.625, 0.375, 0.216], ["Ge", 0.875, 0.125, 0.216], ["Ge", 0.625, 0.875, 0.216], ["Ge", 0.875, 0.625, 0.216], ["Ge", 0.0, 0.25, 0.1728], ["Ge", 0.25, 0.0, 0.1728], ["Ge", 0.0, 0.75, 0.1728], ["Ge", 0.25, 0.5, 0.1728], ["Ge", 0.5, 0.25, 0.1728], ["Ge", 0.75, 0.0, 0.1728], ["Ge", 0.5, 0.75, 0.1728], ["Ge", 0.75, 0.5, 0.1728], ["Ge", 0.125, 0.125, 0.1296], ["Ge", 0.375, 0.375, 0.1296], ["Ge", 0.125, 0.625, 0.1296], ["Ge", 0.375, 0.875, 0.1296], ["Ge", 0.625, 0.125, 0.1296], ["Ge", 0.875, 0.375, 0.1296], ["Ge", 0.625, 0.625, 0.1296], ["Ge", 0.875, 0.875, 0.1296], ["Ge", 0.001, 0.0, 0.0874], ["Ge", 0.2498, 0.2455, 0.0874], ["Ge", 0.005, 0.498, 0.0857], ["Ge", 0.2481, 0.75, 0.0852], ["Ge", 0.4977, 0.0054, 0.0863], ["Ge", 0.7501, 0.2462, 0.0871], ["Ge", 0.5083, 0.4929, 0.0859], ["Ge", 0.7463, 0.7525, 0.0856], ["Ge", 0.1337, 0.3698, 0.0434], ["Ge", 0.3681, 0.1232, 0.0416], ["Ge", 0.115, 0.8744, 0.0413], ["Ge", 0.3832, 0.6221, 0.0457], ["Ge", 0.627, 0.3602, 0.0396], ["Ge", 0.8782, 0.1249, 0.0458], ["Ge", 0.6219, 0.8846, 0.0424], ["Ge", 0.8745, 0.6245, 0.0441], ["Ge", 0.9897, 0.2613, 0.0009], ["Ge", 0.2641, 0.9715, 0.9991], ["Ge", 0.9635, 0.7706, 0.9978], ["Ge", 0.2786, 0.4823, 0.0032], ["Ge", 0.4676, 0.2664, 0.9958], ["Ge", 0.7684, 0.988, 0.9999], ["Ge", 0.4752, 0.7765, 0.0023], ["Ge", 0.7787, 0.477, 0.0016], ["Mg", 0.6374, 0.6135, 0.6774], ["Mg", 0.5106, 0.4305, 0.6361], ["O", 0.2853, 0.7509, 0.4917], ["Mg", 0.3328, 0.1702, 0.6059], ["N", 0.8948, 0.3887, 0.9773], ["O", 0.9936, 0.9499, 0.6135], ["O", 0.2011, 0.1271, 0.7562], ["O", 0.1148, 0.1543, 0.4434], ["Mg", 0.3065, 0.2645, 0.8623], ["Mg", 0.7219, 0.7353, 0.936], ["Mg", 0.3932, 0.6737, 0.5362], ["O", 0.8144, 0.1071, 0.6406], ["O", 0.0325, 0.315, 0.7537], ["N", 0.0251, 0.7645, 0.8406], ["N", 0.5968, 0.1819, 0.6939], ["Mg", 0.1751, 0.2628, 0.7241], ["O", 0.3129, 0.9115, 0.7992], ["N", 0.2024, 0.5443, 0.9607], ["O", 0.91, 0.3811, 0.5715], ["Mg", 0.5315, 0.5489, 0.9585], ["Mg", 0.7735, 0.5351, 0.7541], ["N", 0.4423, 0.148, 0.7972], ["B", 0.0366, 0.3403, 0.7942], ["B", 0.2687, 0.9135, 0.6894], ["O", 0.8299, 0.9559, 0.5312], ["O", 0.9564, 0.8064, 0.6947], ["O", 0.5476, 0.7305, 0.9537], ["O", 0.144, 0.7314, 0.75], ["Mg", 0.8943, 0.2544, 0.7263], ["O", 0.6538, 0.3418, 0.6268], ["O", 0.3939, 0.302, 0.6419], ["B", 0.2006, 0.2663, 0.5408], ["O", 0.6832, 0.1019, 0.5721], ["O", 0.3632, 0.9708, 0.706], ["O", 0.295, 0.3333, 0.4625], ["B", 0.9422, 0.9364, 0.512], ["O", 0.2456, 0.4998, 0.8629], ["O", 0.2519, 0.664, 0.804], ["O", 0.7853, 0.2943, 0.8923], ["Mg", 0.0616, 0.4872, 0.5586], ["Mg", 0.6757, 0.7113, 0.5986], ["O", 0.1686, 0.1574, 0.5275], ["Mg", 0.3464, 0.0411, 0.7589], ["Mg", 0.4851, 0.5568, 0.7478], ["O", 0.3774, 0.7546, 0.5919], ["Mg", 0.1334, 0.048, 0.6358], ["O", 0.4443, 0.5371, 0.9075], ["B", 0.2838, 0.3024, 0.6639], ["O", 0.8164, 0.7291, 0.5593], ["Mg", 0.638, 0.6051, 0.5091], ["Mg", 0.913, 0.9549, 0.6704], ["Mg", 0.4517, 0.8046, 0.9039], ["Mg", 0.4604, 0.3094, 0.7081], ["O", 0.6232, 0.4728, 0.8769], ["Mg", 0.4044, 0.0136, 0.8382], ["Mg", 0.6379, 0.3614, 0.7805], ["O", 0.5558, 0.467, 0.6949], ["Mg", 0.6105, 0.0999, 0.7959], ["B", 0.4036, 0.2639, 0.7898], ["N", 0.7519, 0.7345, 0.8735], ["O", 0.2882, 0.2962, 0.567], ["O", 0.2431, 0.5665, 0.5412], ["O", 0.043, 0.9831, 0.7938], ["O", 0.5537, 0.9433, 0.5512], ["N", 0.3439, 0.8413, 0.9813], ["O", 0.688, 0.2409, 0.8181], ["Mg", 0.1218, 0.7029, 0.5081], ["O", 0.7676, 0.3657, 0.7414], ["B", 0.1035, 0.5646, 0.6427], ["N", 0.4068, 0.4056, 0.9777], ["O", 0.5731, 0.7007, 0.5501], ["Mg", 0.028, 0.5159, 0.9535], ["O", 0.0278, 0.7096, 0.9516], ["Mg", 0.8312, 0.996, 0.5923], ["O", 0.9623, 0.5181, 0.8975], ["O", 0.4906, 0.9753, 0.8964], ["O", 0.8154, 0.0292, 0.8335], ["O", 0.1238, 0.47, 0.6141], ["Mg", 0.1518, 0.1197, 0.814], ["Mg", 0.758, 0.1182, 0.5151], ["O", 0.2959, 0.3069, 0.8049], ["N", 0.7573, 0.857, 0.632], ["Mg", 0.6419, 0.8671, 0.7523], ["O", 0.4712, 0.7168, 0.8495], ["Mg", 0.3099, 0.6551, 0.8614], ["O", 0.7268, 0.2746, 0.4861], ["O", 0.7691, 0.6519, 0.7103], ["O", 0.4232, 0.902, 0.4535], ["B", 0.4369, 0.6754, 0.6154], ["N", 0.6223, 0.0839, 0.458], ["Mg", 0.8854, 0.7399, 0.7416], ["B", 0.9429, 0.2608, 0.5673], ["N", 0.2851, 0.3827, 0.6981], ["Mg", 0.9261, 0.0063, 0.9404], ["Mg", 0.8544, 0.0041, 0.7714], ["Mg", 0.4567, 0.8216, 0.6918], ["O", 0.0293, 0.9977, 0.8948], ["O", 0.2872, 0.8025, 0.6753], ["O", 0.984, 0.6254, 0.5389], ["Mg", 0.0613, 0.3177, 0.6369], ["Mg", 0.365, 0.0821, 0.9197], ["Mg", 0.965, 0.9375, 0.8451], ["Mg", 0.6808, 0.8385, 0.527], ["N", 0.1958, 0.2152, 0.657], ["O", 0.4615, 0.3421, 0.8792], ["O", 0.495, 0.5474, 0.4826], ["O", 0.9268, 0.076, 0.7198], ["B", 0.5049, 0.453, 0.8873], ["O", 0.6254, 0.5372, 0.7886], ["O", 0.5111, 0.7431, 0.7433], ["Mg", 0.3999, 0.9236, 0.5862], ["O", 0.0065, 0.2047, 0.5956], ["Mg", 0.6915, 0.3408, 0.6888], ["Mg", 0.2926, 0.4436, 0.9191], ["N", 0.1555, 0.5666, 0.6812], ["N", 0.0388, 0.8708, 0.5265], ["Mg", 0.9853, 0.787, 0.582], ["N", 0.2593, 0.0895, 0.8687], ["Mg", 0.7952, 0.4675, 0.9047], ["Mg", 0.0428, 0.2339, 0.492], ["B", 0.2342, 0.656, 0.7613], ["B", 0.6844, 0.9016, 0.6598], ["B", 0.6334, 0.0721, 0.7094], ["O", 0.9437, 0.0136, 0.4766], ["Mg", 0.8319, 0.2324, 0.9436], ["O", 0.0264, 0.6565, 0.6293], ["N", 0.8873, 0.313, 0.6637], ["B", 0.8622, 0.6329, 0.5394], ["O", 0.2272, 0.0294, 0.9501], ["Mg", 0.2608, 0.473, 0.8024], ["N", 0.2914, 0.5574, 0.7431], ["O", 0.9068, 0.2115, 0.5311], ["Mg", 0.8425, 0.2012, 0.8431], ["O", 0.5211, 0.7112, 0.6445], ["O", 0.4917, 0.0815, 0.5999], ["Mg", 0.7966, 0.4283, 0.6152], ["Mg", 0.444, 0.7993, 0.7974], ["Mg", 0.84, 0.3815, 0.5104], ["N", 0.9961, 0.1677, 0.9575], ["O", 0.1852, 0.3109, 0.9035], ["Mg", 0.6288, 0.2982, 0.868], ["B", 0.2429, 0.5032, 0.7052], ["Mg", 0.0896, 0.4201, 0.8696], ["O", 0.4697, 0.3475, 0.7671], ["Mg", 0.1883, 0.9314, 0.8931], ["O", 0.5659, 0.9278, 0.8074], ["Mg", 0.0817, 0.0231, 0.7367], ["Mg", 0.6169, 0.6238, 0.8433], ["O", 0.9003, 0.6117, 0.7815], ["Mg", 0.1547, 0.8384, 0.801], ["Mg", 0.125, 0.152, 0.9157], ["N", 0.6172, 0.9475, 0.6895], ["O", 0.1541, 0.9573, 0.6878], ["Mg", 0.1223, 0.7454, 0.6883], ["O", 0.7012, 0.745, 0.4777], ["O", 0.0059, 0.2567, 0.8239], ["O", 0.119, 0.5717, 0.4636], ["N", 0.7528, 0.0722, 0.9528], ["Mg", 0.8541, 0.7243, 0.8219], ["Mg", 0.0553, 0.6193, 0.8038], ["O", 0.2748, 0.782, 0.9002], ["O", 0.2547, 0.0138, 0.594], ["O", 0.4843, 0.1717, 0.952], ["Mg", 0.2174, 0.7192, 0.9521], ["O", 0.7931, 0.5446, 0.5228], ["O", 0.0812, 0.4466, 0.8081], ["B", 0.5773, 0.0428, 0.5721], ["Mg", 0.2381, 0.4675, 0.4922], ["Mg", 0.2868, 0.4649, 0.588], ["Mg", 0.8657, 0.6924, 0.6597], ["Mg", 0.7002, 0.8944, 0.8426], ["B", 0.859, 0.2076, 0.6494], ["O", 0.7954, 0.8397, 0.7803], ["O", 0.9559, 0.3774, 0.4662], ["N", 0.8478, 0.8596, 0.974], ["O", 0.1282, 0.3577, 0.5257], ["O", 0.7476, 0.5848, 0.6307], ["Mg", 0.1346, 0.0059, 0.5518], ["O", 0.4224, 0.5543, 0.609], ["Mg", 0.6149, 0.1733, 0.6311], ["O", 0.714, 0.548, 0.9555], ["Mg", 0.5944, 0.0541, 0.9338], ["Mg", 0.9684, 0.6953, 0.893], ["O", 0.6909, 0.0504, 0.747]]}, "definitions": "The barrier for holes is the channel's valence edge less the insulator's, and that for electrons is the insulator's conduction edge less the channel's. By our own rule, the glass's valence edge passes over one filled level for every 20 anions, which in oxides usually puts it 0.2 to 0.7 eV under the highest, and with nitrogen can put it further. Its conduction edge passes over up to as many empty levels that are spread over fewer than ten atoms.", "notes_on_the_results": {"why_null": "Most of this design's stacks have no gap, so charge can cross their interfaces and pin the line-up. The mean barriers are left null, as are those of each stack with no gap."}, "run_times": ["r²SCAN and HSE06 on the channel's crystal in our DFT code (8 atoms): 44 s on 16 vCPUs (Intel Xeon).", "melt, quench and vibrations of the glass with PET-MAD, 6 runs (140 atoms): 2,367 to 2,577 s each on 4 vCPUs (AMD EPYC).", "r²SCAN relaxation of the glass in our DFT code, 6 runs (140 atoms): 240 to 1,076 s each on 16 vCPUs (Intel Xeon).", "levels of the glass in our DFT code, once with HSE06 and twice with dielectric-dependent PBE0, 6 runs (140 atoms): 317 to 1,332 s each on 16 vCPUs (AMD EPYC, Intel Xeon).", "melt and quench of the insulator on the channel with PET-MAD, 10 runs (272 atoms): 751 to 1,370 s each on 16 vCPUs (AMD EPYC, Intel Xeon).", "r²SCAN relaxation of the stack in our DFT code, 10 runs (272 atoms): 506 to 1,845 s each on 16 vCPUs (AMD EPYC, Intel Xeon)."]}